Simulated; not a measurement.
{"material": "amorphous SiO₂/largely crystalline HfO₂ with an oxide layer of 75% Ta and 25% Mo", "family": "dipole layers between amorphous silica and largely crystalline hafnia", "design": {"dopant": "Mo", "codopant": "Ta", "share": 75}, "added_cations_1e14_per_cm2": {"Mo": 1.81, "Ta": 5.44}, "method": "Learned potentials made this structure. NEP89 quenched the two films, and PET-MAD relaxed them, and then, with every mass set to 25 u, melted the middle of the stack at 5000 K, held it at 3200 K for 4.5 ps, cooled it to 1400 K in 9 ps and then to 100 K, and relaxed it. r²SCAN at 500 eV (PAW, Γ point, dipole correction) then relaxed it for up to 12 steps, towards 0.12 eV/Å. Atoms tagged 0 stayed where the potentials put them, and those tagged 2 moved as one body. The undoped stacks' and crystalline oxides' values were calculated beforehand in the DFT code, with the same PAW files. A threshold shift is the vacuum step of a blank, which is the same stack with a layer of HfO₂, less this stack's.", "check_against_measurements": "This method missed its check: for six elements, differences between mean shifts were 0.32 V off, where 0.25 was allowed and predicting no change gives 0.44. That supports a large change's direction, and not its size. The other quantities are unchecked. No measured shift was compared for Mo.", "limits": "There is no silicon channel, gate metal or fixed charge, and the layer was put at the interface by hand. The potentials have no explicit long-range electrostatics. PET-MAD's energies favour large dipoles more than r²SCAN's do, so it probably exaggerates differences between layers. The slab's free faces can set its gap. The melt's height is fixed by an assumed volume for each oxide, which the added thickness mostly repeats.", "note": "This is one small glass. Its step scatters from glass to glass by 0.6 to 1.2 V, depending on the layer, so only the mean of many is a prediction. A state's shares are as the DFT code divides it among the atoms, and another division would give other shares.", "zero_of_the_shifts": "The blank only adds HfO₂ to HfO₂, which should shift nothing, yet its vacuum step lies 0.26 ± 0.05 V from that of the stack with no layer, for an unknown cause. So the zero of these shifts is unsure by about that much, and those from the blank were mostly more negative than the measured ones.", "threshold_shift_of_all_cells_V": {"mean": -0.332, "standard_error": 0.071, "cells": 123, "mean_from_the_stack_with_no_layer": -0.061}, "r2SCAN": {"vacuum_step_hafnia_less_silica_eV": -0.008, "slab_gap_eV": 0.788, "highest_filled_state_shares": {"O": 0.96, "Si": 0.0, "Hf": 0.04, "Ta": 0.0, "Mo": 0.0}, "lowest_empty_state_shares": {"O": 0.38, "Si": 0.01, "Hf": 0.01, "Ta": 0.01, "Mo": 0.59}, "threshold_shift_V": -1.898, "largest_force_left_eV_per_angstrom": 0.072, "dopants": {"Mo": {"effective_coordination_number": 4.35, "oxygen_bond_angstrom": 1.816, "share_of_its_oxygens_on_Si": 0.33, "share_of_its_oxygens_on_Hf": 0.44}, "Ta": {"effective_coordination_number": 5.17, "oxygen_bond_angstrom": 1.935, "share_of_its_oxygens_on_Si": 0.35, "share_of_its_oxygens_on_Hf": 0.46}}, "Si_O_Si_bridges": 42, "oxygens_on_one_Si": 12, "O_O_bonds": 0}, "structure_from_the_learned_potentials": {"cell_angstrom": [10.5, 10.5, 30.0], "elements": "O O O O O Si O Si O O O O Si O Si O Si O Si O O O O Si O Si Si Si O Si O O O Si O Si Si O Si Si O O Si O O Si O Si O O O O O O O Si Si O O O O Si O O O O O O Si O O Si O Hf O O O O Hf Hf O O Hf O O Hf O O Hf O Hf O O O O O Hf O Hf O O O O O O O Hf O O O Hf Hf Hf O O Hf O Hf Hf O O O Hf Hf Hf O O O O O O Hf Hf Hf O O Hf O O O O O O Hf O O O Ta O O O O O O O Ta Mo O O O Ta O O Mo O Ta O Ta O O O O Ta", "tags": "00010111010101100110000000010110111000000010110111001100010111111011110112222121121122112121222212112222122121122112121222111122211211121111121211111111111111111111111111111", "positions_angstrom": [[1.98, 3.914, 7.937], [7.871, 2.614, 8.055], [5.545, 5.747, 6.559], [4.372, 7.732, 9.812], [4.013, 0.08, 5.979], [9.805, 0.788, 11.099], [3.843, 5.25, 10.284], [0.461, 6.213, 10.884], [9.98, 6.447, 5.178], [8.449, 3.918, 10.431], [4.756, 4.007, 8.327], [6.439, 1.381, 16.349], [0.583, 4.335, 8.667], [6.547, 9.14, 10.424], [3.5, 10.332, 12.18], [0.914, 9.46, 8.917], [7.845, 2.907, 6.44], [3.69, 8.588, 19.502], [1.908, 0.064, 9.559], [8.814, 4.104, 5.919], [8.344, 1.584, 5.605], [6.611, 7.559, 8.236], [1.002, 4.284, 5.524], [5.262, 9.753, 6.595], [1.362, 9.98, 6.403], [8.335, 0.04, 6.127], [10.143, 5.045, 6.018], [9.472, 1.585, 14.025], [5.351, 8.254, 5.972], [7.979, 5.687, 14.037], [9.835, 1.673, 12.449], [2.798, 0.661, 8.231], [9.319, 6.4, 10.591], [7.333, 9.96, 11.606], [4.1, 1.275, 11.864], [9.176, 7.733, 5.816], [5.084, 4.227, 6.757], [10.095, 8.07, 7.113], [2.203, 3.553, 6.349], [0.196, 9.522, 7.468], [6.27, 3.27, 6.189], [4.989, 9.603, 8.182], [5.509, 2.053, 11.946], [9.394, 0.018, 7.382], [8.725, 1.365, 10.062], [5.206, 4.485, 9.843], [2.123, 1.965, 6.044], [3.331, 6.755, 10.552], [4.548, 9.17, 12.707], [5.493, 3.205, 10.813], [6.756, 10.362, 6.466], [8.835, 9.25, 5.198], [2.636, 10.444, 13.587], [6.679, 0.961, 11.718], [10.26, 2.956, 8.84], [2.582, 0.539, 6.632], [6.294, 7.138, 6.689], [2.828, 9.915, 10.76], [7.734, 7.048, 6.008], [3.542, 6.848, 12.184], [7.675, 5.532, 12.444], [7.997, 5.404, 10.86], [0.794, 6.17, 12.452], [1.754, 7.092, 10.272], [0.813, 0.891, 10.473], [10.331, 5.324, 7.62], [8.965, 9.909, 11.376], [0.801, 4.814, 10.166], [8.774, 2.77, 9.352], [0.114, 2.511, 14.738], [3.7, 4.014, 5.941], [5.664, 8.512, 9.204], [8.052, 2.217, 14.432], [1.758, 7.335, 23.295], [5.256, 0.652, 24.822], [0.008, 0.965, 22.996], [5.255, 3.459, 24.76], [4.138, 8.882, 15.533], [8.759, 2.084, 23.29], [4.646, 8.254, 17.831], [7.58, 7.134, 14.62], [1.756, 0.652, 24.818], [2.136, 9.936, 19.547], [2.172, 7.795, 14.292], [5.26, 8.712, 24.769], [5.259, 7.336, 23.299], [1.463, 5.407, 15.158], [0.415, 10.128, 20.563], [3.509, 10.0, 24.394], [0.876, 8.56, 18.449], [0.01, 10.002, 24.392], [9.257, 0.934, 17.371], [3.508, 0.966, 23.002], [8.758, 5.899, 24.82], [5.253, 5.898, 24.822], [7.012, 8.744, 22.817], [5.216, 4.84, 18.142], [0.008, 6.218, 23.0], [2.807, 1.798, 17.788], [5.227, 7.125, 21.155], [1.756, 5.898, 24.816], [3.508, 6.219, 23.0], [1.754, 3.459, 24.755], [7.007, 6.22, 23.007], [7.154, 4.616, 14.874], [3.501, 3.488, 22.805], [0.005, 4.748, 24.385], [1.066, 0.852, 18.411], [0.008, 8.739, 22.814], [8.175, 4.856, 20.669], [9.713, 1.074, 19.545], [3.504, 4.749, 24.386], [5.257, 2.084, 23.293], [0.042, 5.835, 19.836], [1.189, 10.224, 15.898], [7.009, 10.002, 24.398], [5.376, 2.202, 21.172], [1.757, 2.084, 23.286], [10.12, 9.509, 17.146], [1.761, 8.71, 24.764], [8.757, 3.46, 24.759], [0.003, 3.49, 22.802], [0.557, 4.157, 20.9], [3.619, 3.024, 20.635], [10.235, 8.067, 20.196], [8.776, 2.057, 21.166], [7.006, 3.493, 22.807], [7.008, 0.969, 23.009], [8.76, 8.711, 24.772], [10.12, 3.294, 19.337], [7.476, 1.469, 19.131], [7.006, 4.749, 24.391], [7.085, 3.078, 20.512], [3.394, 6.672, 20.375], [2.471, 4.842, 20.647], [8.763, 0.653, 24.82], [6.999, 6.54, 20.352], [5.426, 4.641, 20.197], [3.832, 3.34, 18.612], [1.69, 2.469, 21.15], [3.299, 1.12, 19.68], [3.517, 8.742, 22.812], [6.017, 6.818, 18.458], [8.759, 7.338, 23.3], [10.169, 7.973, 15.688], [8.53, 6.78, 18.769], [1.696, 7.611, 20.999], [0.406, 6.852, 14.22], [5.5, 2.659, 13.474], [4.823, 6.554, 14.562], [3.66, 6.273, 18.359], [9.714, 8.005, 13.246], [5.264, 3.814, 16.381], [9.561, 5.394, 14.37], [1.611, 3.242, 17.021], [7.356, 0.34, 17.587], [3.897, 7.694, 13.752], [9.047, 9.609, 18.978], [3.4, 1.479, 15.743], [6.042, 9.591, 18.117], [8.486, 8.831, 14.452], [8.57, 7.532, 21.18], [7.273, 4.157, 18.462], [2.874, 10.308, 15.484], [6.531, 5.485, 10.063], [6.368, 2.934, 15.12], [9.654, 4.698, 16.944], [9.053, 4.999, 18.731], [9.494, 0.028, 14.44], [3.238, 10.139, 17.463], [7.223, 9.374, 13.13], [8.108, 9.366, 16.348], [0.47, 4.0, 15.831]]}, "structure_after_r2SCAN": {"cell_angstrom": [10.5, 10.5, 30.0], "elements": "O O O O O Si O Si O O O O Si O Si O Si O Si O O O O Si O Si Si Si O Si O O O Si O Si Si O Si Si O O Si O O Si O Si O O O O O O O Si Si O O O O Si O O O O O O Si O O Si O Hf O O O O Hf Hf O O Hf O O Hf O O Hf O Hf O O O O O Hf O Hf O O O O O O O Hf O O O Hf Hf Hf O O Hf O Hf Hf O O O Hf Hf Hf O O O O O O Hf Hf Hf O O Hf O O O O O O Hf O O O Ta O O O O O O O Ta Mo O O O Ta O O Mo O Ta O Ta O O O O Ta", "tags": "00010111010101100110000000010110111000000010110111001100010111111011110112222121121122112121222212112222122121122112121222111122211211121111121211111111111111111111111111111", "positions_angstrom": [[1.98, 3.914, 7.937], [7.871, 2.614, 8.055], [5.545, 5.747, 6.559], [4.373, 7.701, 9.774], [4.013, 0.08, 5.979], [9.814, 0.752, 11.055], [3.848, 5.246, 10.296], [0.449, 6.205, 10.844], [9.98, 6.447, 5.178], [8.427, 3.868, 10.441], [4.756, 4.007, 8.327], [6.218, 1.35, 16.22], [0.583, 4.335, 8.667], [6.545, 9.139, 10.383], [3.538, 10.294, 12.061], [0.914, 9.46, 8.917], [7.845, 2.907, 6.44], [3.385, 8.582, 19.306], [1.917, 0.053, 9.544], [8.814, 4.104, 5.919], [8.344, 1.584, 5.605], [6.611, 7.559, 8.236], [1.002, 4.284, 5.524], [5.262, 9.753, 6.595], [1.362, 9.98, 6.403], [8.335, 0.04, 6.127], [10.143, 5.045, 6.018], [9.35, 1.581, 13.944], [5.351, 8.254, 5.972], [7.915, 5.662, 13.978], [9.755, 1.663, 12.376], [2.798, 0.661, 8.231], [9.308, 6.359, 10.53], [7.344, 9.965, 11.542], [4.142, 1.211, 11.664], [9.176, 7.733, 5.816], [5.084, 4.227, 6.757], [10.095, 8.07, 7.113], [2.203, 3.553, 6.349], [0.196, 9.522, 7.468], [6.27, 3.27, 6.189], [4.989, 9.603, 8.182], [5.516, 2.031, 11.851], [9.394, 0.018, 7.382], [8.765, 1.303, 9.973], [5.208, 4.494, 9.828], [2.123, 1.965, 6.044], [3.299, 6.749, 10.505], [4.586, 9.152, 12.61], [5.525, 3.207, 10.756], [6.756, 10.362, 6.466], [8.835, 9.25, 5.198], [2.64, 10.427, 13.425], [6.724, 0.98, 11.638], [10.26, 2.956, 8.84], [2.582, 0.539, 6.632], [6.294, 7.138, 6.689], [2.84, 9.828, 10.677], [7.734, 7.048, 6.008], [3.444, 6.913, 12.128], [7.621, 5.526, 12.382], [7.986, 5.376, 10.817], [0.793, 6.202, 12.404], [1.728, 7.06, 10.166], [0.848, 0.874, 10.488], [10.331, 5.324, 7.62], [8.975, 9.871, 11.315], [0.801, 4.783, 10.174], [8.778, 2.746, 9.349], [-0.034, 2.55, 14.63], [3.7, 4.014, 5.941], [5.655, 8.503, 9.19], [7.901, 2.155, 14.312], [1.37, 7.339, 23.073], [4.868, 0.656, 24.601], [-0.38, 0.969, 22.775], [4.867, 3.463, 24.539], [4.111, 8.912, 15.388], [8.371, 2.089, 23.068], [4.362, 8.236, 17.647], [7.519, 7.112, 14.553], [1.368, 0.656, 24.596], [1.812, 9.89, 19.433], [2.122, 7.816, 14.245], [4.871, 8.716, 24.547], [4.871, 7.34, 23.078], [1.348, 5.445, 15.164], [0.088, 10.167, 20.391], [3.121, 10.005, 24.172], [0.572, 8.573, 18.28], [-0.378, 10.007, 24.171], [8.975, 1.04, 17.258], [3.119, 0.97, 22.781], [8.37, 5.904, 24.598], [4.865, 5.902, 24.601], [6.624, 8.748, 22.596], [4.888, 4.839, 17.942], [-0.38, 6.222, 22.779], [2.498, 1.774, 17.597], [4.852, 7.11, 20.943], [1.368, 5.903, 24.594], [3.119, 6.223, 22.778], [1.366, 3.463, 24.534], [6.619, 6.224, 22.786], [7.098, 4.572, 14.798], [3.113, 3.493, 22.584], [-0.383, 4.752, 24.163], [0.762, 0.715, 18.145], [-0.381, 8.743, 22.593], [7.809, 4.859, 20.458], [9.412, 1.13, 19.406], [3.116, 4.753, 24.165], [4.868, 2.089, 23.072], [-0.326, 5.876, 19.66], [1.083, 10.258, 15.664], [6.621, 10.006, 24.177], [4.984, 2.211, 20.953], [1.368, 2.088, 23.065], [9.971, 9.682, 16.988], [1.373, 8.714, 24.542], [8.368, 3.465, 24.537], [-0.385, 3.494, 22.58], [0.189, 4.208, 20.716], [3.233, 3.031, 20.425], [9.866, 8.071, 19.988], [8.42, 2.084, 20.963], [6.618, 3.497, 22.586], [6.62, 0.974, 22.787], [8.371, 8.715, 24.55], [9.78, 3.329, 19.164], [7.114, 1.451, 18.982], [6.618, 4.754, 24.17], [6.702, 3.072, 20.323], [3.033, 6.687, 20.164], [2.113, 4.853, 20.395], [8.374, 0.657, 24.598], [6.637, 6.542, 20.177], [5.09, 4.642, 19.984], [3.545, 3.302, 18.389], [1.29, 2.487, 20.916], [2.908, 1.118, 19.486], [3.128, 8.747, 22.591], [5.707, 6.79, 18.267], [8.371, 7.342, 23.078], [10.09, 8.033, 15.576], [8.183, 6.79, 18.567], [1.342, 7.669, 20.764], [0.374, 6.886, 14.175], [5.394, 2.629, 13.363], [4.806, 6.554, 14.408], [3.344, 6.281, 18.142], [9.644, 7.978, 13.156], [5.04, 3.84, 16.161], [9.51, 5.397, 14.265], [1.267, 3.221, 16.97], [7.115, 0.285, 17.481], [3.866, 7.74, 13.692], [8.753, 9.666, 18.78], [3.223, 1.515, 15.603], [5.796, 9.525, 17.955], [8.423, 8.805, 14.368], [8.199, 7.556, 20.966], [6.942, 4.138, 18.25], [2.775, 10.328, 15.334], [6.54, 5.478, 9.994], [6.228, 2.916, 15.025], [9.369, 4.709, 16.782], [8.683, 5.013, 18.539], [9.428, 0.028, 14.382], [3.037, 10.102, 17.263], [7.178, 9.371, 13.044], [7.966, 9.39, 16.214], [0.236, 4.058, 15.718]]}, "run_times": ["melt and quench of 2 cells with the learned potential PET-MAD, 64 runs (173 atoms): 2,261 to 5,002 s each on 4 vCPUs (AMD EPYC, Intel Xeon).", "r²SCAN relaxation, 128 runs (173 atoms): 143 to 1,154 s each on 16 vCPUs (AMD EPYC, Intel Xeon).", "HSE06 single point, 4 runs (173 atoms): 465 to 1,065 s each on 16 vCPUs (AMD EPYC, Intel Xeon)."]}